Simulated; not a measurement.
{"formula": "TiNBr", "space_group": "Pmmn", "property": "effective masses", "method": {"name": "r²SCAN+rVV10 without spin–orbit coupling or phonons, as the bare bands' conductivity masses, averaged over each edge's carriers at 300 K", "program": "The DFT code and BoltzTraP2 26.3.1"}, "notes": ["The layers lie in the ab plane.", "A carrier's mass is the harmonic mean over directions.", "The distance to the next band is the least at one k-point, among the states within 0.1 eV of the edge.", "Values are capped at 50 mₑ. A heavier mass is only rough, and the interpolation's noise can make it far too light."], "caution": "Some of these results are doubtful; see the notes after them.", "structure": {"origin_choice": 2, "cell": {"a": 3.354, "b": 3.913, "c": 8.333}, "sites": [["Ti", "2a", 0.25, 0.25, 0.0903], ["N", "2b", 0.25, 0.75, 0.041], ["Br", "2b", 0.25, 0.75, 0.6718]], "relaxed_in": "r²SCAN+rVV10", "starting_structure": "a measured one from the Crystallography Open Database"}, "values": {"electron_mass_mₑ": 0.42, "electron_masses_by_direction_mₑ": {"along a": 0.23, "along b": 0.38, "along c": "over 50"}, "electron_mass_within_layers_mₑ": 0.28, "electron_density_of_states_mass_mₑ": 1.3, "effective_density_of_conduction_states_at_300_K_per_cm3": 3.6e+19, "conduction_bottom_at": "Γ", "distance_to_the_next_conduction_band_eV": 1.26, "hole_mass_mₑ": 0.4, "hole_masses_by_direction_mₑ": {"along a": 0.21, "along b": 0.35, "along c": "over 50"}, "hole_mass_within_layers_mₑ": 0.27, "hole_density_of_states_mass_mₑ": 1.2, "effective_density_of_valence_states_at_300_K_per_cm3": 3.1e+19, "valence_top_at": "Γ", "distance_to_the_next_valence_band_eV": 0.17}, "ground_state": {"method": "r²SCAN+rVV10", "program": "dft", "energy_above_hull_meV_per_atom": 0, "magnetic_order": "none"}, "notes_on_the_results": {"notes": ["Electrons, whose edge lies at Γ: 0.23 mₑ along a, 0.38 along b and 7700 along c, with a harmonic mean of 0.42. Within the layers the mass runs from 0.23 mₑ along a to 0.38 along b, with a harmonic mean of 0.28. Their density-of-states mass, with all bands and valleys, is 1.27 mₑ. At the edge's own wavevector, the next band lies 1.37 eV higher. Among the states within 0.1 eV of the edge, that vertical distance falls to about 1.26 eV.", "Holes, whose edge lies at Γ: 0.21 mₑ along a, 0.35 along b and 940 along c, with a harmonic mean of 0.40. Within the layers the mass runs from 0.21 mₑ along a to 0.35 along b, with a harmonic mean of 0.27. Their density-of-states mass, with all bands and valleys, is 1.16 mₑ. At the edge's own wavevector, the next band lies 0.21 eV lower. Among the states within 0.1 eV of the edge, that vertical distance falls to about 0.17 eV.", "The gap of these bands, 0.89 eV, is well under HSE06's with spin–orbit coupling, 1.60, so a light band's mass is probably too light.", "The remaining notes are on the crystal's structure and ground state.", "At its size, the gap in r²SCAN+rVV10 is typically 20 to 40% too narrow, by our tests, and can be under half the real one."], "on_the_method": {"known_error": "These bands' gap is far from HSE06's, which our tests don't cover, and a light band's mass can then be off by a factor of two or more."}}, "run_times": {"this_property": ["r²SCAN+rVV10 single point with band energies, 4 runs (6 atoms, 210 k-points): from 5 s (bands at 2 k-points) to 9 s (bands at 153 k-points) on 4 vCPUs (AMD EPYC), summing to 32 s.", "r²SCAN+rVV10 single point with band energies, 3 runs (6 atoms, 210 k-points): from 6 s (bands at 320 k-points) to 8 s (bands at 250 k-points) on 16 vCPUs (AMD EPYC), summing to 21 s.", "BoltzTraP2, band interpolation and Boltzmann transport (6 atoms, 3 bands, 595 irreducible k-points): 28 s on 4 vCPUs (Intel Xeon).", "Together these used 9.6 vCPU-minutes."]}}